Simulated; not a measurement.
{"formula": "C14H14ClN3O", "space_group": "P-1", "property": "electric field gradients and quadrupole couplings", "method": {"name": "r²SCAN+rVV10", "program": "dft", "known_error": "In our tests on 74 crystals, 83 quadrupole couplings of various elements lay typically 10% from the measured ones, and within 25% four times in five, though small ones can be far off."}, "notes": ["The gradients are for atoms at rest. Vzz is the tensor's principal value of largest size. A coupling is the size of eQVzz/h, for the isotope's tabulated quadrupole moment Q (Stone, IAEA, INDC(NDS)-0833, 2021). A site's number counts its element's sites in the structure's order.", "Our tests had no ²H, and no ¹⁴N in a molecule. Where water or a CH₃, NH₃ or NH₄ group turns, a measured coupling is an average, and can be far smaller.", "The remaining notes are on the crystal's structure and ground state.", "In a crystal of molecules, the gap in r²SCAN+rVV10 was typically 35 to 45% narrower than by G₀W₀ in our tests."], "caution": "Some of these results are doubtful; see the notes after them.", "structure": {"cell": {"a": 8.147, "b": 9.164, "c": 9.511, "alpha": 91.64, "beta": 104.86, "gamma": 105.33}, "sites": [["C", "2i", 0.0217, 0.2594, 0.2472], ["C", "2i", 0.0694, 0.0064, 0.7339], ["C", "2i", 0.0708, 0.6629, 0.8779], ["C", "2i", 0.1082, 0.8701, 0.7079], ["C", "2i", 0.1156, 0.29, 0.7411], ["C", "2i", 0.1342, 0.1732, 0.1931], ["C", "2i", 0.1347, 0.378, 0.3766], ["C", "2i", 0.1648, 0.1487, 0.7099], ["C", "2i", 0.2511, 0.8775, 0.6526], ["C", "2i", 0.273, 0.2311, 0.1329], ["C", "2i", 0.3115, 0.1501, 0.6591], ["C", "2i", 0.3345, 0.3878, 0.1246], ["C", "2i", 0.3546, 0.0178, 0.6303], ["C", "2i", 0.3628, 0.1304, 0.0787], ["H", "2i", -0.0042, 0.2962, 0.6595], ["H", "2i", 0.0273, 0.4282, 0.0927], ["H", "2i", 0.0491, 0.4316, 0.4174], ["H", "2i", 0.0894, 0.2945, 0.8481], ["H", "2i", 0.1445, 0.744, 0.9736], ["H", "2i", 0.1391, 0.9528, 0.1771], ["H", "2i", 0.1632, 0.6135, 0.8424], ["H", "2i", 0.2222, 0.391, 0.7408], ["H", "2i", 0.2042, 0.3252, 0.4651], ["H", "2i", 0.2309, 0.4662, 0.3421], ["H", "2i", 0.398, 0.2584, 0.6466], ["H", "2i", 0.4722, 0.0233, 0.5955], ["H", "2i", 0.4509, 0.8764, 0.0266], ["H", "2i", 0.4858, 0.6985, 0.0101], ["O", "2i", 0.321, 0.9908, 0.0931], ["N", "2i", 0.0761, 0.0253, 0.2091], ["N", "2i", 0.3924, 0.5162, 0.115], ["N", "2i", 0.4891, 0.1926, 0.0153], ["Cl", "2i", 0.3078, 0.7145, 0.6098]], "relaxed_in": "r²SCAN+rVV10", "starting_structure": "a measured one from the Crystallography Open Database"}, "values": {"sites": {"C1": {"Vzz_1e21_V_per_m2": 1.02, "asymmetry": 0.16}, "C2": {"Vzz_1e21_V_per_m2": -2.85, "asymmetry": 0.13}, "C3": {"Vzz_1e21_V_per_m2": 1.42, "asymmetry": 0.07}, "C4": {"Vzz_1e21_V_per_m2": 1.56, "asymmetry": 0.39}, "C5": {"Vzz_1e21_V_per_m2": 0.78, "asymmetry": 0.41}, "C6": {"Vzz_1e21_V_per_m2": 3.24, "asymmetry": 0.77}, "C7": {"Vzz_1e21_V_per_m2": 1.29, "asymmetry": 0.04}, "C8": {"Vzz_1e21_V_per_m2": 2.04, "asymmetry": 0.37}, "C9": {"Vzz_1e21_V_per_m2": -3.26, "asymmetry": 0.97}, "C10": {"Vzz_1e21_V_per_m2": -1.75, "asymmetry": 0.95}, "C11": {"Vzz_1e21_V_per_m2": 2.64, "asymmetry": 0.1}, "C12": {"Vzz_1e21_V_per_m2": -3.68, "asymmetry": 0.02}, "C13": {"Vzz_1e21_V_per_m2": 2.06, "asymmetry": 0.4}, "C14": {"Vzz_1e21_V_per_m2": 3.12, "asymmetry": 0.17}, "H1": {"Vzz_1e21_V_per_m2": 2.74, "asymmetry": 0.02, "isotope": "2H", "quadrupole_coupling_size_MHz": 0.189, "highest_NQR_line_MHz": 0.143}, "H2": {"Vzz_1e21_V_per_m2": 2.78, "asymmetry": 0.04, "isotope": "2H", "quadrupole_coupling_size_MHz": 0.192, "highest_NQR_line_MHz": 0.146}, "H3": {"Vzz_1e21_V_per_m2": 2.82, "asymmetry": 0.03, "isotope": "2H", "quadrupole_coupling_size_MHz": 0.195, "highest_NQR_line_MHz": 0.148}, "H4": {"Vzz_1e21_V_per_m2": 2.77, "asymmetry": 0.03, "isotope": "2H", "quadrupole_coupling_size_MHz": 0.192, "highest_NQR_line_MHz": 0.145}, "H5": {"Vzz_1e21_V_per_m2": 2.77, "asymmetry": 0.03, "isotope": "2H", "quadrupole_coupling_size_MHz": 0.191, "highest_NQR_line_MHz": 0.145}, "H6": {"Vzz_1e21_V_per_m2": 3.11, "asymmetry": 0.11, "isotope": "2H", "quadrupole_coupling_size_MHz": 0.215, "highest_NQR_line_MHz": 0.168}, "H7": {"Vzz_1e21_V_per_m2": 2.81, "asymmetry": 0.03, "isotope": "2H", "quadrupole_coupling_size_MHz": 0.194, "highest_NQR_line_MHz": 0.147}, "H8": {"Vzz_1e21_V_per_m2": 2.79, "asymmetry": 0.04, "isotope": "2H", "quadrupole_coupling_size_MHz": 0.193, "highest_NQR_line_MHz": 0.147}, "H9": {"Vzz_1e21_V_per_m2": 2.82, "asymmetry": 0.04, "isotope": "2H", "quadrupole_coupling_size_MHz": 0.195, "highest_NQR_line_MHz": 0.148}, "H10": {"Vzz_1e21_V_per_m2": 2.78, "asymmetry": 0.04, "isotope": "2H", "quadrupole_coupling_size_MHz": 0.192, "highest_NQR_line_MHz": 0.146}, "H11": {"Vzz_1e21_V_per_m2": 2.87, "asymmetry": 0.07, "isotope": "2H", "quadrupole_coupling_size_MHz": 0.198, "highest_NQR_line_MHz": 0.152}, "H12": {"Vzz_1e21_V_per_m2": 2.95, "asymmetry": 0.08, "isotope": "2H", "quadrupole_coupling_size_MHz": 0.204, "highest_NQR_line_MHz": 0.157}, "H13": {"Vzz_1e21_V_per_m2": 2.99, "asymmetry": 0.2, "isotope": "2H", "quadrupole_coupling_size_MHz": 0.207, "highest_NQR_line_MHz": 0.165}, "H14": {"Vzz_1e21_V_per_m2": 3.34, "asymmetry": 0.17, "isotope": "2H", "quadrupole_coupling_size_MHz": 0.231, "highest_NQR_line_MHz": 0.183}, "O": {"Vzz_1e21_V_per_m2": -12.5, "asymmetry": 0.77, "isotope": "17O", "quadrupole_coupling_size_MHz": 7.76, "highest_NQR_line_MHz": 2.13}, "N1": {"Vzz_1e21_V_per_m2": -5.33, "asymmetry": 0.53, "isotope": "14N", "quadrupole_coupling_size_MHz": 2.64, "highest_NQR_line_MHz": 2.32}, "N2": {"Vzz_1e21_V_per_m2": -6.98, "asymmetry": 0.54, "isotope": "14N", "quadrupole_coupling_size_MHz": 3.45, "highest_NQR_line_MHz": 3.05}, "N3": {"Vzz_1e21_V_per_m2": -6.51, "asymmetry": 0.34, "isotope": "14N", "quadrupole_coupling_size_MHz": 3.22, "highest_NQR_line_MHz": 2.68}, "Cl": {"Vzz_1e21_V_per_m2": 34.8, "asymmetry": 0.09, "Vzz_axis": "towards a neighbouring C", "isotope": "35Cl", "quadrupole_coupling_size_MHz": 68.8, "highest_NQR_line_MHz": 34.4}}}, "ground_state": {"method": "r²SCAN+rVV10", "program": "dft", "energy_above_hull_meV_per_atom": 205, "magnetic_order": "none"}, "notes_on_the_results": {"notes": ["By Löwdin's projections, Cl's p orbital along the axis of Vzz holds 1.28 electrons, and the two across it 1.94 each on average. These counts move charge from anions to cations, so they compare only between sites with like neighbours, and to about 0.03 electron. In our tests such counts followed large changes of a gradient, but not always those of about 10%.", "Where the asymmetry is near 1, Vzz's sign and axis say little."]}, "run_times": {"this_property": ["r²SCAN+rVV10 single point with electric field gradients (66 atoms, 72 k-points): 69 s on 16 vCPUs (Intel Xeon).", "r²SCAN+rVV10 single point (66 atoms, 72 k-points): 52 s on 16 vCPUs (Intel Xeon).", "Together these used 32 vCPU-minutes."]}}